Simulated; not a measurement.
{"formula": "Ca2Au3Zn4Ga", "space_group": "P-4m2", "property": "electric field gradients and quadrupole couplings", "method": {"name": "r²SCAN", "program": "dft", "known_error": "In our tests on 74 crystals, 83 quadrupole couplings of various elements lay typically 10% from the measured ones, and within 25% four times in five, though small ones can be far off."}, "notes": ["Spin–orbit coupling is left out, which can move the gradients at and beside Au. In our tests it moved some heavy elements' by next to nothing, and Bi's in Bi₂Se₃ by over half."], "caution": "Some of these results are doubtful; see the notes after them.", "structure": {"cell": {"a": 4.192, "c": 11.17}, "sites": [["Ca", "2g", 0, 0.5, 0.2465], ["Au", "1a", 0, 0, 0], ["Au", "2g", 0, 0.5, 0.6394], ["Zn", "1c", 0.5, 0.5, 0.5], ["Zn", "1d", 0, 0, 0.5], ["Zn", "2g", 0, 0.5, 0.865], ["Ga", "1b", 0.5, 0.5, 0]], "relaxed_in": "r²SCAN", "starting_structure": "a calculated one from the Alexandria database"}, "values": {"sites": null}, "ground_state": {"method": "r²SCAN", "program": "dft", "energy_above_hull_meV_per_atom": 41, "magnetic_order": "none"}, "notes_on_the_results": {"notes": ["The gradients are for atoms at rest. Vzz is the tensor's principal value of largest size, in 10²¹ V/m², and η its asymmetry. C_Q is the size of eQVzz/h, for ¹⁹⁷Au, which has spin 3/2 and Q = +547 mb (Stone, IAEA, INDC(NDS)-0833, 2021). A site's number counts its element's sites in the structure's order. None is given as a value, since a gradient at Au didn't settle.", "The gradient at Au1 didn't settle, since its Vzz of about +1.09 changes by 0.37 on a coarser mesh of k-points.", "At Au2, Vzz = −14.0 along c (towards a neighbouring Zn) and η = 0.07, so ¹⁹⁷Au has C_Q = 186 MHz and its NQR line at 92.8 MHz. A coarser mesh of k-points changes it by 6%.", "By Löwdin's projections, Au2's d orbitals hold 9.75 electrons, and dxy + dx²−y² − (dxz + dyz)/2 − dz² is +0.01, with z along the axis of Vzz. These counts move charge from anions to cations, so they compare only between sites with like neighbours, and to about 0.03 electron. A positive imbalance makes Vzz more positive, but uneven p orbitals, which aren't counted, often outweigh it.", "Vzz at other sites: Ca +1.44, Zn1 −0.56, Zn2 −0.37, Zn3 −2.61, Ga −3.84. Vzz at Zn1 is unsure, since it changes much with the k-points.", "At another element's site that isn't called unsure, a coarser mesh of k-points may change the gradient by up to a quarter, or by 0.04 × 10²¹ V/m² where it is small."]}, "run_times": {"this_property": ["r²SCAN single point with electric field gradients (10 atoms, 1,960 k-points, 800 eV cutoff): 1.9 min on 16 vCPUs (AMD EPYC).", "r²SCAN single point with electric field gradients (10 atoms, 968 k-points, 800 eV cutoff): 3.0 min on 4 vCPUs (AMD EPYC).", "r²SCAN single point (10 atoms, 432 k-points): 37 s on 4 vCPUs (AMD EPYC).", "Together these used 44 vCPU-minutes."]}}